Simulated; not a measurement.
{"formula": "K2S3O6", "space_group": "Pnma", "property": "relaxed structure and formation energy", "method": {"name": "r²SCAN", "program": "dft", "known_error": "On oxides and halides in our tests, it missed measured formation enthalpies by 0.07 eV per atom and volumes by 1% on average. Its competing phases and elements may have used any of our builds. Put on one zero, their energies agreed within 0.13 meV per atom in nine of ten, but about one magnetic run in fifty ended in another state."}, "notes": ["The hull is built from a list of measured and predicted phases of these elements, in the same method. Most of those were relaxed by a learned potential and then loosely by DFT, which in a few left the potential's cell as it was.", "A label such as K1 counts that element's sites, in the structure's order.", "The formation energy is relative to bcc K, orthorhombic S₈ and O₂ molecules.", "Our list of phases has no other structure of this formula, so none was compared.", "The gap in r²SCAN is typically 20 to 30% too narrow, by our tests."], "structure": {"cell": {"a": 9.818, "b": 5.726, "c": 13.676}, "sites": [["K", "4c", 0.1316, 0.25, 0.0907], ["K", "4c", 0.1769, 0.25, 0.7608], ["S", "4c", 0.031, 0.25, 0.3219], ["S", "4c", 0.0926, 0.25, 0.4703], ["S", "4c", 0.305, 0.25, 0.4699], ["O", "4c", 0.3255, 0.25, 0.576], ["O", "4c", 0.3836, 0.25, 0.1648], ["O", "8d", 0.0826, 0.0376, 0.2764], ["O", "8d", 0.1448, 0.5381, 0.9228]], "relaxed_in": "r²SCAN", "before_relaxation": {"source": "a calculated one from the Materials Project", "space_group": "Pnma", "cell": {"a": 9.954, "b": 5.816, "c": 14.307}, "sites": [["K", "4c", 0.1349, 0.25, 0.0892], ["K", "4c", 0.1826, 0.25, 0.7647], ["S", "4c", 0.0292, 0.25, 0.3153], ["S", "4c", 0.0863, 0.25, 0.4587], ["S", "4c", 0.2976, 0.25, 0.4675], ["O", "4c", 0.3084, 0.25, 0.5703], ["O", "4c", 0.3827, 0.25, 0.1717], ["O", "8d", 0.0803, 0.0394, 0.2711], ["O", "8d", 0.1487, 0.5395, 0.9245]]}}, "values": {"formation_energy_eV_per_atom": -1.598, "energy_above_hull_meV_per_atom": 41, "cohesive_energy_eV_per_atom": 4.11, "band_gap_eV": 4.04, "gap_is_direct": true, "least_direct_gap_eV": 4.04, "density_g_per_cm3": 2.34, "volume_Å3_per_atom": 17.47, "magnetic_order": "none", "dimensions_of_bonding": 3, "is_polar": false, "nearest_neighbours_Å": {"S–O": 1.46, "S–S": 2.09, "K–O": 2.67}, "neighbours": {"K1": "9 O at 2.67 to 2.98 Å", "K2": "9 O at 2.78 to 3.21 Å", "S1 and S3": "3 O at 1.46 Å and 1 S at 2.09 to 2.12 Å", "S2": "2 S at 2.09 and 2.12 Å (106° apart)", "O1, O3 and O4": "1 S at 1.46 Å and 3 K at 2.78 to 3.08 Å", "O2": "1 S at 1.46 Å and 3 K (1 at 2.67 and 2 at 3.21 Å)"}, "shortest_distances_of_other_pairs_Å": {"K–S": 3.31}, "lowest_mixture_of_other_formulas": [{"formula": "K2S2O7", "space_group": "C2/c", "share_of_atoms": 0.667, "formation_energy_eV_per_atom": -1.808, "structure_is_from": "the Materials Project"}, {"formula": "K2SO4", "space_group": "Pnma", "share_of_atoms": 0.212, "formation_energy_eV_per_atom": -2.047, "structure_is_from": "the Materials Project"}, {"formula": "S", "share_of_atoms": 0.121}], "energy_above_that_mixture_meV_per_atom": 41}, "measured": ["Measured at an unlisted temperature: a = 9.770 Å, b = 5.760 Å and c = 13.630 Å (Zeitschrift für Kristallographie 89, 529, 1934; COD 1010244). Cells that old were often given in kX units, and so may be 0.2% too short. The relaxed volume is 0.2% larger. In the measured cell, the relaxed fractional coordinates put the farthest atom 0.41 Å from its measured place. One S atom's 3 nearest O in the measured crystal lie at a mean of 1.53 Å, and in the relaxed one the same atoms lie at a mean of 1.46 Å. Either the calculation or the measurement may be at fault, since published coordinates are often much less sure than the cell.", "Measured: density 2.33 g/cm³.", "Measured: density 2.304 g/cm³ (orthorhombic).", "Measured: formation enthalpy -1678.2 kJ/mol (K5_1 type, 298 K).", "Measured: formation enthalpy -405.85 kcal/mol.", "Measured: formation enthalpy -1.5999 eV/atom.", "Measured: volume 17.43 Å³/atom (diffraction)."], "notes_on_the_results": {"notes": ["DFT reaches this structure both by itself and after a learned potential has taken the relaxation's first steps. No distortion of lower symmetry was looked for, except any that an order of spins or orbitals brings, so the crystal may be unstable against one.", "The relaxed crystal is itself among the listed phases, one from the Materials Project, and the Materials Project or the COD lists a sample in its space group.", "No moments survive from a start with parallel spins.", "The band gap is direct, at Γ."]}, "run_times": {"relaxation_and_ground_state": ["The learned potential PET-MAD, first guess at the structure, which DFT may not use (44 atoms): 22 s on 4 vCPUs (Intel Xeon).", "r²SCAN single point, 3 runs (44 atoms): from 23 s (12 k-points, spin-polarised) to 31 s (16 k-points, spin-polarised) on 16 vCPUs (Intel Xeon), summing to 80 s.", "r²SCAN relaxation, 2 runs (44 atoms): 29 s (16 k-points, 7 steps) and 39 s (8 k-points, 9 steps) on 16 vCPUs (Intel Xeon).", "r²SCAN single point with band energies, 2 runs (44 atoms, 16 k-points): 23 s (bands at 4 k-points) and 40 s (bands at 36 k-points) on 16 vCPUs (Intel Xeon).", "Together these used 58 vCPU-minutes."]}}